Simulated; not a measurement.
{"formula": "SrIrPtAl2", "space_group": "P4/nmm", "property": "relaxed structure and formation energy", "method": {"name": "r²SCAN", "program": "our DFT code", "known_error": "On alloys and other crystals with few anions or none in our tests, it missed measured formation enthalpies by 0.05 eV per atom and volumes by 1.5% on average. Its competing phases and elements may have used any of our builds. Put on one zero, their energies agreed within 0.13 meV per atom in nine of ten, but about one magnetic run in fifty ended in another state."}, "notes": ["A learned potential took the relaxation's first steps, and DFT finished it. No distortion of lower symmetry was looked for, except any that an order of spins or orbitals brings, so the crystal may be unstable against one.", "The values with spin–orbit coupling rest on a further run, with no atom moved. All the others leave it out. In our tests on six compounds, our DFT code and VASP differed by 0.01 eV per atom on average in the coupling's effect on the formation energy.", "The hull is built from a list of measured and predicted phases of these elements, in the same method. Most of those were relaxed by a learned potential and then loosely by DFT, which in a few left the potential's cell as it was.", "In our tests the cohesive energies of 22 transition metals missed by 0.4 eV per atom on average, and a compound carries its elements' errors in proportion.", "The states at the Fermi level are averaged over about 0.1 eV.", "A label such as Al1 counts that element's sites, in the structure's order.", "The formation energy is relative to fcc Sr (ferromagnetic in r²SCAN, unlike the real metal; the moments lower that metal by about 8 meV per Sr atom), fcc Ir, fcc Pt and fcc Al.", "Our list of phases has no other structure of this formula, so none was compared."], "values": {"formation_energy_eV_per_atom": -0.953, "energy_above_hull_meV_per_atom": 31, "cohesive_energy_eV_per_atom": 5.31, "band_gap_eV": 0.0, "states_at_fermi_level_per_eV_per_atom": 0.37, "unenhanced_sommerfeld_coefficient_mJ_per_K2_per_mol_of_atoms": 0.87, "density_g_per_cm3": 9.08, "volume_Å3_per_atom": 19.34, "magnetic_order": "none", "formation_energy_with_spin_orbit_eV_per_atom": -0.93, "band_gap_with_spin_orbit_eV": 0.0, "states_at_fermi_level_with_spin_orbit_per_eV_per_atom": 0.37, "dimensions_of_bonding": 3, "is_polar": false, "nearest_neighbours_Å": {"Ir–Al": 2.47, "Pt–Al": 2.54, "Sr–Ir": 3.26}, "neighbours": {"Sr": "4 Ir at 3.26 Å, 8 Al (4 at 3.32 and 4 at 3.46 Å) and 4 Pt at 3.37 Å", "Ir": "4 Al at 2.47 Å, 4 Ir at 3.07 Å and 4 Sr at 3.26 Å", "Pt": "5 Al (4 at 2.54 and 1 at 2.63 Å) and 4 Sr at 3.37 Å", "Al1": "4 Pt at 2.54 Å, 4 Al at 3.07 Å and 4 Sr at 3.46 Å", "Al2": "4 Ir at 2.47 Å, 1 Pt at 2.63 Å and 4 Sr at 3.32 Å"}, "lowest_mixture_of_other_formulas": [{"formula": "SrPtAl", "space_group": "P4/nmm", "share_of_atoms": 0.6, "formation_energy_eV_per_atom": -0.947, "structure_is_from": "Alexandria"}, {"formula": "IrAl", "space_group": "Pm-3m", "share_of_atoms": 0.4, "formation_energy_eV_per_atom": -1.037, "structure_is_from": "the Materials Project"}], "energy_above_that_mixture_meV_per_atom": 31}, "structure": {"origin_choice": 2, "cell": {"a": 4.346, "c": 10.239}, "sites": [["Sr", "2c", 0.25, 0.25, 0.2368], ["Ir", "2a", 0.75, 0.25, 0], ["Pt", "2c", 0.25, 0.25, 0.6283], ["Al", "2b", 0.75, 0.25, 0.5], ["Al", "2c", 0.25, 0.25, 0.8847]], "relaxed_in": "r²SCAN", "before_relaxation": {"source": "a calculated one from the Open Quantum Materials Database", "space_group": "P4/nmm", "origin_choice": 2, "cell": {"a": 4.37, "c": 10.32}, "sites": [["Sr", "2c", 0.25, 0.25, 0.2376], ["Ir", "2a", 0.75, 0.25, 0], ["Pt", "2c", 0.25, 0.25, 0.629], ["Al", "2b", 0.75, 0.25, 0.5], ["Al", "2c", 0.25, 0.25, 0.8834]]}}, "notes_on_the_results": {"notes": ["No lower state came from starting with parallel spins."]}, "run_times": {"relaxation_and_ground_state": ["The learned potential PET-MAD, first guess at the structure, which DFT may not use (10 atoms): 14 s on 4 vCPUs (Intel Xeon).", "Our DFT code, r²SCAN single point, 5 runs (10 atoms): from 9 s (192 k-points, light settings) to 16 s (192 k-points, spin-polarised, light settings) on 4 vCPUs (AMD EPYC), summing to 67 s.", "Our DFT code, r²SCAN relaxation (10 atoms, 196 k-points, 5 steps): 20 s on 4 vCPUs (AMD EPYC).", "Our DFT code, r²SCAN single point with band energies (10 atoms, 256 k-points, bands at 126 k-points): 10 s on 16 vCPUs (AMD EPYC).", "Our DFT code, r²SCAN single point with density of states (10 atoms, 147 k-points, 1,176-point k-mesh for the density of states): 8 s on 16 vCPUs (AMD EPYC).", "Our DFT code, r²SCAN+SOC single point with density of states (10 atoms, 147 k-points, 1,176-point k-mesh for the density of states): 21 s on 16 vCPUs (AMD EPYC).", "Together these used 17 vCPU-minutes."]}}